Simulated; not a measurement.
{"formula": "V5Te8", "space_group": "P-3m1", "property": "electric field gradients and quadrupole couplings", "method": {"name": "r²SCAN+rVV10", "program": "dft", "known_error": "In our tests on 74 crystals, none a known magnet or with a U, 83 quadrupole couplings lay typically 10% from the measured ones, but small ones can be far off, and in four salts with nearly degenerate d orbitals Fe's Mössbauer splittings were mostly 1.6 to 3 times too large."}, "notes": ["The gradients are for atoms at rest. Vzz is the tensor's principal value of largest size. A coupling is the size of eQVzz/h, for the isotope's tabulated quadrupole moment Q (Stone, IAEA, INDC(NDS)-0833, 2021). A site's number counts its element's sites in the structure's order.", "Spin–orbit coupling is left out, which can move the gradients at and beside Te. In our tests it moved some heavy elements' by next to nothing, and Bi's in Bi₂Se₃ by over half.", "The gradients are those of the magnetic state, whose order, uneven filling of the orbitals or slight distortion can give a site a gradient or an asymmetry that the structure's symmetry forbids. Where it makes a site's atoms differ, the largest is given. An NQR line leaves out the hyperfine field of that order, which would split it.", "The remaining notes are on the crystal's structure and ground state.", "r²SCAN+rVV10 can give a metal moments that are too large, or that the real one lacks, and can choose the wrong order.", "r²SCAN's large moments on V made several metals' volumes over 5% too large in our tests."], "caution": "Some of these results are doubtful; see the notes after them.", "structure": {"cell": {"a": 7.76, "c": 6.268}, "sites": [["V", "1a", 0, 0, 0], ["V", "1b", 0, 0, 0.5], ["V", "3e", 0.5, 0, 0], ["Te", "2d", "1/3", "2/3", 0.2515], ["Te", "6i", 0.1682, 0.8318, 0.7461]], "relaxed_in": "r²SCAN+rVV10", "starting_structure": "a guess, made by putting other elements into another crystal's structure, and relaxing or resizing it with learned potentials"}, "values": {"sites": {"V1": {"Vzz_1e21_V_per_m2": -0.85, "asymmetry": 0.0, "Vzz_axis": "along c", "isotope": "51V", "quadrupole_coupling_size_MHz": 1.07, "highest_NQR_line_MHz": 0.229}, "V2": {"Vzz_1e21_V_per_m2": 1.53, "asymmetry": 0.0, "Vzz_axis": "along c", "isotope": "51V", "quadrupole_coupling_size_MHz": 1.92, "highest_NQR_line_MHz": 0.412}, "V3": {"Vzz_1e21_V_per_m2": -5.79, "asymmetry": 0.16, "Vzz_axis": "at 16° to its shortest bond (to Te)", "isotope": "51V", "quadrupole_coupling_size_MHz": 7.28, "highest_NQR_line_MHz": 1.56}, "Te1": {"Vzz_1e21_V_per_m2": -5.75, "asymmetry": 0.0}, "Te2": {"Vzz_1e21_V_per_m2": -4.05, "asymmetry": 1.0}}}, "ground_state": {"method": "r²SCAN+rVV10", "program": "dft", "energy_above_hull_meV_per_atom": 57, "magnetic_order": "ferromagnetic"}, "notes_on_the_results": {"notes": ["At V1, a coarser mesh of k-points changes the gradient by 10%.", "By Löwdin's projections, V1's d orbitals hold 3.87 electrons, and dxy + dx²−y² − (dxz + dyz)/2 − dz² is +0.05, with z along the axis of Vzz; V2's d orbitals hold 3.89 electrons, and dxy + dx²−y² − (dxz + dyz)/2 − dz² is +0.14, with z along the axis of Vzz; V3's d orbitals hold 3.83 electrons, and dxy + dx²−y² − (dxz + dyz)/2 − dz² is −0.33, with z along the axis of Vzz. These counts move charge from anions to cations, so they compare only between sites with like neighbours, and to about 0.03 electron. A positive imbalance makes Vzz more positive, but uneven p orbitals, which aren't counted, often outweigh it.", "At Te1 and Te2, a coarser mesh of k-points may change the gradient by up to a quarter, or by 0.04 × 10²¹ V/m² where it is small.", "Where the asymmetry is near 1, Vzz's sign and axis say little.", "The remaining notes are on the crystal's structure and ground state.", "The search of magnetic orders also led to another form, with space group C2/m and 25.16 Å³ per atom, which is 3 meV per atom lower.", "Another structure of this formula, one from the Materials Project in space group C2/m, lies 40 meV per atom below the crystal."]}, "run_times": {"this_property": ["r²SCAN+rVV10 single point with electric field gradients, 2 runs (13 atoms, spin-polarised): 91 s (384 k-points) and 99 s (640 k-points) on 16 vCPUs (AMD EPYC).", "r²SCAN+rVV10 single point (13 atoms, 384 k-points, spin-polarised): 79 s on 16 vCPUs (AMD EPYC).", "Together these used 72 vCPU-minutes."]}}